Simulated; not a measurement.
{"formula": "Cs2Rb2OCl2", "space_group": "I4/mmm", "property": "refractive index and optical absorption", "method": {"name": "r²SCAN+rVV10 by independent particles, moved to HSE06's gap, without excitons, local fields, phonons or spin–orbit coupling", "program": "dft", "known_error": "In our tests on 54 crystals with direct gaps over 1.2 eV, it missed the refractive index measured below the gap by 3% on average, while Abbe numbers were about a quarter too high, and absorption near the edge was often only half the measured."}, "notes": ["The onsets share the error of HSE06's gap. In our tests on 150 semiconductors to which it gave 1 to 4 eV, HSE06 missed the measured gap by 0.3 eV on average, and was up to about 1 eV too narrow in ionic ones.", "The remaining notes are on the crystal's structure and ground state.", "The gap in r²SCAN+rVV10 is typically 20 to 30% too narrow, by our tests."], "caution": "Some of these results are doubtful; see the notes after them.", "values": {"refractive_index_at_long_wavelengths": 1.62, "electronic_permittivity": 2.64, "refractive_index_at_589_nm": 1.67, "refractive_index_at_589_nm_by_polarisation": {"across c": 1.63, "along c": 1.75}, "birefringence_at_long_wavelengths": 0.097, "birefringence_at_589_nm": 0.122, "abbe_number": null, "onset_of_direct_absorption_at_1_per_μm_eV": 3.12, "onset_above_band_gap_eV": 1.05, "onset_of_direct_absorption_at_10_per_μm_eV": 5.35, "direct_absorption_at_589_nm_per_μm": 0.097, "efficiency_of_an_ideal_solar_cell_0.5_μm_thick_by_direct_absorption_percent": 7.8}, "structure": {"cell": {"a": 5.366, "c": 17.132}, "sites": [["Cs", "4e", 0, 0, 0.1591], ["Rb", "4c", 0, 0.5, 0], ["O", "2a", 0, 0, 0], ["Cl", "4e", 0, 0, 0.3693]], "relaxed_in": "r²SCAN+rVV10", "starting_structure": "a calculated one, made by putting other elements into a structure from the Materials Project or the Crystallography Open Database and relaxing it with the learned potential PET-OMat"}, "ground_state": {"method": "r²SCAN+rVV10", "program": "dft", "energy_above_hull_meV_per_atom": 28, "magnetic_order": "none"}, "notes_on_the_results": {"notes": ["Every transition is moved up by 0.91 eV, which makes the least direct gap 2.08 eV, as in HSE06. That is also its band gap.", "The transition across r²SCAN+rVV10's least direct gap, at Γ, is weak: its Kane energy 2|p|²/m is 0.05 eV, as a mean over polarisations (0.08 across c and 0.00 along c). That is summed over the 2 transitions within about 0.03 eV of the lowest. No transition at that point up to 3.0 eV higher has a mean Kane energy of 1 eV.", "Direct absorption that is under 1 per μm, but can still matter in a thick piece, begins at the least direct gap of 2.08 eV.", "Some polarisation reaches 1 per μm at 2.53 eV, and at 3.94 eV all of them do, a spread of 1.41 eV. By axis, it is first reached at 3.94 eV across c and 2.53 eV along c.", "Up to 9 eV, the mean ε₂, smoothed by 0.1 eV, has peaks of 2.5 at 7.7 eV and 2.9 at 8.9 eV.", "Light of 589 nm lies above the direct gap, so the index there is the real part of a complex one, which we haven't tested and which can change fast with the wavelength. The mean index rises by 0.0374 from 656 to 486 nm, for an Abbe number of 17.8, which doesn't count, since the crystal absorbs at or near those wavelengths.", "Sunlight (AM1.5G) offers 12.9 mA/cm² above the band gap of 2.08 eV, of which a film 500 nm thick on a mirror, with no reflection at its front, absorbs 4.8. With only the radiative loss of a perfect absorber with that gap, a film's efficiency would be 7.8%.", "The remaining notes are on the crystal's structure and ground state.", "Another structure of this formula, one from our own calculations in space group Pbam, lies 19 meV per atom below the crystal."]}, "run_times": {"this_property": ["HSE06 single point with band energies (7 atoms, 75 k-points, bands at 2 k-points): 20 s on 16 vCPUs (Intel Xeon).", "r²SCAN+rVV10 single point with independent-particle optics (7 atoms, 64 k-points, 71 bands, k·p interpolation between the k-points): 34 s on 4 vCPUs (Intel Xeon).", "r²SCAN+rVV10 single point with independent-particle optics (7 atoms, 64 k-points, 1 k-point for the optics, 13 empty bands): 27 s on 4 vCPUs (Intel Xeon).", "Together these used 9.4 vCPU-minutes."]}}